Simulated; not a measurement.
{"film": "amorphous In–Ga–Zn oxide (In:Ga:Zn = 2:1:2)", "defect": "one added H", "method": "Plane-wave PAW DFT in VASP 6.6.1, with the potentials In_d, Ga_d_GW, Zn, O and H, at 450 eV, in a periodic amorphous cell of about 72 metal atoms, made self-consistent at the one k-point (¼, ¼, ¼). Each run begins with a rough one in PBEsol, which in a charged cell gives a BRMIX warning, as it starts from neutral atoms. Every run is a single point at a structure that r²SCAN relaxed in our DFT code, in a cell that a learned potential had quenched. A defect's structure is a minimum from a search about one site. It needn't be the lowest there, nor its charge the stable one. The cell has one defect for about 100 O, and a uniform background cancels any charge. Its O are matched to the perfect film's by the least movement, which also names any vacant site, and a distance from the defect is from the nearest of that site and its H. r²SCAN and LAK are meta-GGAs, and HSE06 is a screened hybrid. A quadrupole coupling, as NMR sees it, is C_Q = eQV_zz/h, where V_zz is the largest principal value in size of the electric field gradient at the nucleus, with the atoms at rest and no spin. η is that tensor's asymmetry, from 0 to 1, and near 1 the sign of C_Q means little. Q is 2.85783 for ²H, −25.58 for ¹⁷O, 772 for ¹¹⁵In, 107 for ⁷¹Ga and 122 for ⁶⁷Zn, in mb (Pyykkö, Mol. Phys. 116, 1328, 2018), the last good to 8%. The cores are frozen, so their polarisation is left out. The atoms described are any H, any hydroxyl's O, the nearest metal to any H on metal and, where electrons are trapped, the nearby metal or pair of metals whose spheres gain most s electrons in r²SCAN. Beside an H, those must also match the metals that hold the electrons in our DFT code. If that leaves no O or no metal, the most changed one is added, which is that within 4 Å whose 1s level the defect moves most, up or down. In, Ga and Zn count as bonded to O within 2.65, 2.35 and 2.5 Å, and to H within 2.45, 2.2 and 2.25, and H to O within 1.3.", "film's_making": "The film is modelled by 7 cubic, periodic and stoichiometric cells of 161 atoms, with no surface and no hydrogen of their own. A learned potential cooled each from a melt, at 10 K/ps from 1,900 to 700 K, at no pressure. 1 more of this film's cells was dropped for beginning to crystallise. r²SCAN relaxed the cells to zero pressure, though a cube keeps a shear stress of about 1 GPa, and aged them: it put a vacancy (neutral, and +2) or a proton at each O, or a hydride beside each metal atom, relaxed, undid that and relaxed again, and kept any form that was over 0.04 eV lower with no O–O or metal–metal bond. A wider search can still find lower ones. A sputtered or ALD film isn't made so, and its structure may differ.", "known_errors": "Against PySCF's r²SCAN with all electrons in 11 small molecules, the gradients at In, Ga and Zn were on average 10 to 12% too small with the usual potentials, and 2 to 4% with semicore ones, which free the next s and p shells. With either they were about 4% too small at O, and 3% too large at H. In four cells of amorphous InGaZnO₄, semicore potentials raised In's by 10%, Ga's by 9% and Zn's by 4%. No value here is corrected for that. In five defects' cells with the usual potentials, a cutoff of 600 eV or four k-points moved an element's in r²SCAN by under 1% on average. No larger cell was tried, and no second code has repeated a film.", "lab_check": "Against seven measured couplings of Zn, Ga and O in crystalline oxides and hydroxides, r²SCAN's median miss was 20%, which misses our bar of 15%, LAK's 20% and HSE06's 18%. r²SCAN's were 20 to 26% too small at three Ga, 43% at the one Zn, and up to 17% too large at three O. With semicore potentials, which we tried afterwards, its median miss was 18%. We found none at In or H, or in a film.", "series": "Quadrupole couplings: added H atoms in amorphous In–Ga–Zn oxide (In:Ga:Zn = 2:1:2)", "cell": {"name": "cell 2, site 93", "atoms_with_no_defect": "In28 Ga14 Zn28 O91", "side_Å": 12.71, "film's_density_g/cm³": 6.03}, "charge": "+1", "hydrogen_is": "a hydroxyl", "atoms_within_4_Å_of_the_defect_or_described_below,_by_their_numbers_in_this_cell,_xyz_in_Å": "H 161: 0.00 0.00 0.00; O 80: -0.54 -0.69 -0.45; O 97: 0.90 1.45 0.36; Ga 32: 2.24 0.31 0.86; In 1: -1.01 0.33 -2.19; O 83: 1.75 -1.48 0.99; In 6: 0.40 -2.62 -0.25; Zn 51: -0.39 2.26 1.61; Zn 53: -2.94 0.25 0.65; O 70: -1.91 1.14 2.17; O 134: -0.73 2.33 -1.99; O 96: -2.83 0.88 -1.22; O 73: 1.03 0.22 3.23; In 14: 0.79 3.24 -0.80; O 156: 3.50 0.17 -0.63; O 94: 1.99 -2.37 -1.79; O 153: 1.90 0.67 -3.01; Zn 58: -0.81 0.11 3.54; O 81: -3.15 -1.67 0.75; O 125: -1.27 3.56 0.40; Zn 61: 1.72 -1.75 2.99; O 135: -0.62 -0.91 -3.76; Zn 66: -2.46 2.88 -1.00; O 133: -0.97 -3.42 -1.70; O 110: -1.20 -3.62 1.12", "nuclei": [{"nucleus": "²H of atom 161", "is": "a hydroxyl's H", "neighbours_(and_how_many_O_each_metal_has)": "nearest O at 0.985 and 1.74 Å; its O has In at 2.08 Å (4 O), In at 2.15 Å (6 O)", "C_Q_MHz": {"r²SCAN": 0.232, "LAK": 0.231, "HSE06": 0.233}, "η": {"r²SCAN": 0.07, "LAK": 0.07, "HSE06": 0.07}}, {"nucleus": "¹⁷O of atom 80", "is": "a hydroxyl's O", "neighbours_(and_how_many_O_each_metal_has)": "In at 2.08 Å (4 O), In at 2.15 Å (6 O); H at 0.985 Å", "from_the_defect_Å": 0.98, "in_the_perfect_film": "In at 2.02 Å (4 O), In at 2.08 Å (6 O), Zn at 2.14 Å (5 O)", "moved_from_there_Å": 0.22, "in_the_perfect_film_in_r²SCAN": {"C_Q_MHz": 5.57, "η": 0.32}, "C_Q_MHz": {"r²SCAN": 5.16, "LAK": 5.06, "HSE06": 5.35}, "η": {"r²SCAN": 0.81, "LAK": 0.96, "HSE06": 0.75}}, {"nucleus": "⁶⁷Zn of atom 53", "is": "the most changed metal within 4 Å", "neighbours": "O at 1.93, 1.98, 2.01 and 2.04 Å; nearest metal Zn at 3.02 Å", "from_the_defect_Å": 3.02, "in_the_perfect_film": "O at 1.95, 2.03, 2.05, 2.14 and 2.18 Å; nearest metal In at 3.09 Å", "moved_from_there_Å": 0.51, "in_the_perfect_film_in_r²SCAN": {"C_Q_MHz": 6.5, "η": 0.58}, "C_Q_MHz": {"r²SCAN": 11.7, "LAK": 12.0, "HSE06": 12.1}, "η": {"r²SCAN": 0.56, "LAK": 0.54, "HSE06": 0.56}}], "other_atoms_within_4_Å": {"columns": "the atom (and its neighbours), its distance from the defect in Å, C_Q in MHz in the perfect film in r²SCAN, the same here in r²SCAN, LAK and HSE06, and η here in r²SCAN", "rows": ["O 97 (InGaZn) 1.74 -5.47 -4.33 -4.07 -4.56 0.76", "Ga 32 (4 O, was 5 O) 2.42 27.1 18.6 18.9 19.3 0.24", "In 1 (4 O) 2.44 347 312 306 329 0.82", "O 83 (InGaZn) 2.50 4.06 -4.68 -4.49 -4.87 0.92", "In 6 (6 O) 2.66 202 139 -137 -148 0.99", "Zn 51 (4 O) 2.80 -16.4 -13.2 -13.4 -13.5 0.31", "O 70 (GaZn3) 3.11 -1.33 1.62 1.55 1.72 0.65", "O 134 (In2Zn2) 3.14 3.15 3.51 3.39 3.67 0.61", "O 96 (InZn3) 3.20 1.76 -2.40 -2.43 -2.41 0.55", "O 73 (InZn2, was InGaZn2) 3.40 3.51 4.02 3.77 4.18 0.55", "In 14 (6 O) 3.43 254 216 214 227 0.59", "O 156 (InGa3) 3.56 -2.01 3.05 2.88 3.18 0.17", "O 94 (InGaZn2) 3.57 -1.37 -1.54 -1.46 -1.61 0.12", "O 153 (Ga2Zn) 3.62 4.40 4.60 4.31 4.78 0.31", "Zn 58 (4 O) 3.64 15.1 -18.9 -19.0 -19.5 0.63", "O 81 (GaZn2) 3.64 4.89 5.03 4.74 5.17 0.36", "O 125 (InZn3) 3.80 2.59 2.66 2.51 2.73 0.77", "Zn 61 (5 O) 3.87 14.5 -7.3 -7.3 -7.2 0.35", "O 135 (In2Zn2) 3.92 -3.10 -3.67 -3.35 -3.90 0.38", "Zn 66 (4 O) 3.92 30.0 30.5 31.1 30.7 0.20", "O 133 (In3) 3.94 4.92 4.97 4.41 5.35 0.23", "O 110 (In3Ga) 3.97 -1.17 -1.21 -1.09 -1.30 0.56"]}, "run_times": ["r²SCAN ground state, with core levels and field gradients, in VASP, 2 runs (161 to 162 atoms): 550 to 639 s each on 16 vCPUs (AMD EPYC, Intel Xeon).", "LAK ground state, with core levels and field gradients, in VASP (162 atoms): 866 s on 16 vCPUs (AMD EPYC).", "HSE06 ground state, with core levels and field gradients, in VASP (162 atoms): 2,576 s on 16 vCPUs (Intel Xeon)."]}